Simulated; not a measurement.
{"formula": "C3H3AgN2O3S", "space_group": "P2_1/c", "property": "band gap", "method": {"name": "HSE06, without phonons or spin–orbit coupling, but for the values that name the coupling", "program": "dft", "known_error": "In our tests on crystals other than halides to which it gave 4 to 6 eV, HSE06 missed 14 measured band gaps by 0.4 eV on average, nearly always too narrow, and 28 edges of absorption by as much, either way."}, "notes": ["Coordinates of k are in the reciprocal axes of the conventional cell."], "caution": "The crystal's structure or ground state is in some doubt; see the notes after the results.", "values": {"band_gap_eV": 4.94, "gap_type": "indirect", "valence_top_at": "zone-boundary point k = (0, 0.5, 0.5)", "conduction_bottom_at": "zone-boundary point k = (0.5, 0, 0)", "least_direct_gap_eV": 5.11, "least_direct_gap_at": "zone-boundary point k = (0.5, 0, 0)", "band_gap_with_spin_orbit_eV": 4.91}, "structure": {"cell": {"a": 7.039, "b": 5.471, "c": 14.291, "beta": 90.9}, "sites": [["Ag", "2a", 0, 0, 0], ["Ag", "2b", 0.5, 0, 0], ["C", "4e", 0.1558, 0.0496, 0.2086], ["C", "4e", 0.2527, 0.5907, 0.7759], ["C", "4e", 0.2854, 0.6854, 0.2337], ["O", "4e", 0.175, 0.5691, 0.9531], ["O", "4e", 0.3556, 0.2401, 0.8817], ["O", "4e", 0.5019, 0.6433, 0.9055], ["N", "4e", 0.1299, 0.5807, 0.6308], ["N", "4e", 0.2081, 0.6985, 0.1478], ["H", "4e", 0.1045, 0.2348, 0.2128], ["H", "4e", 0.2182, 0.5787, 0.0934], ["H", "4e", 0.3567, 0.5243, 0.2599], ["S", "4e", 0.3258, -0.005, 0.3886]], "relaxed_in": "r²SCAN+rVV10", "starting_structure": "a measured one from the Crystallography Open Database"}, "ground_state": {"method": "r²SCAN+rVV10", "program": "dft", "energy_above_hull_meV_per_atom": 284, "band_gap_eV": 3.58, "magnetic_order": "none"}, "notes_on_the_results": {"notes": ["The gap with spin–orbit coupling is HSE06's, less the 0.03 eV that the coupling takes from the gap in r²SCAN on this structure.", "The remaining notes are on the crystal's structure and ground state.", "Its volume ends 6% smaller and its cell's a ends 7% shorter than in the measured structure from which it began. The calculation leaves out thermal and zero-point expansion."]}, "run_times": {"this_property": ["HSE06 single point with band energies (52 atoms, 12 k-points, bands at 6 k-points): 36 s on 16 vCPUs (AMD EPYC).", "r²SCAN single point, 2 runs (52 atoms): 10 s (24 k-points) and 18 s (80 k-points) on 16 vCPUs (AMD EPYC).", "r²SCAN single point with band energies, 2 runs (52 atoms, 24 k-points): 15 s (bands at 50 k-points) and 16 s (bands at 22 k-points) on 16 vCPUs (AMD EPYC).", "r²SCAN+SOC single point with band energies (52 atoms, 24 k-points, with a search for the band edges over many further k-points): 32 s on 16 vCPUs (AMD EPYC).", "Together these used 34 vCPU-minutes.", "Of these, the runs added for a study of the band edges with spin–orbit coupling (methods run: r²SCAN, r²SCAN+SOC) used 24 vCPU-minutes.", "A calculation may also rest on runs that weren't added for it."]}}